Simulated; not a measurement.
{"formula": "Al7BN8", "space_group": "Cm", "property": "point defect", "of": {"defect": "Be on B's site"}, "method": {"name": "HSE06 supercell at one k-point, with the atoms relaxed from where r²SCAN left them after a search in PBEsol, and corrected for its size, with r²SCAN's changes of energy in a larger supercell of 240 atoms", "program": "VASP 6.6.1, with our DFT code for the band gap and the permittivities, and pydefect 0.10.1 for the correction", "known_error": "Only two deep acceptors' levels were checked, which were 0.06 and 0.13 eV deeper than measured; it binds localised holes less deeply than our study in r²SCAN, by up to 2 eV in the widest gaps; those tests had no larger supercell and no relaxation in the hybrid."}, "notes": ["Charges from +1 to −1 were calculated, in a supercell of 96 atoms whose images lie 9.8 Å apart. There, at one mean-value k-point, away from Γ, VASP relaxed 14 defect structures with PBEsol, and then, with r²SCAN, the best at each charge that the defect held. A relaxation stops, often at its first step in the second functional, once it is predicted to gain under 4 meV more in the first or 8 meV in the second, and that gain is counted. One that runs out of steps may have up to 50 meV left. The size correction (after Kumagai and Oba) uses a static permittivity of 8.9 to 9.6 by axis.", "VASP then relaxed the perfect cell and four of the defect's structures in HSE06, on the same lattice. The perfect cell's atoms moved by up to 0.01 Å, which gained 0.01 eV, and the defect's structures were given the same moves beforehand. The valence-band top is the perfect cell's highest level, moved by r²SCAN's step from its k-point to the true top. The gap of 5.06 eV is HSE06's by our DFT code on r²SCAN's structure, less the 0.03 eV by which relaxing narrowed it at the cell's k-point.", "Only the nearest neighbours are listed, so longer bonds may be left out.", "The remaining notes are on the crystal's structure and ground state.", "The gap in r²SCAN is typically 20 to 30% too narrow, by our tests."], "caution": "Some of these results are doubtful; see the notes after them.", "values": {"host_band_gap_eV": 5.06, "stable_charges": [0, -1], "further_charges_may_be_stable": true, "transition_levels": [{"charges": "0/-1", "above_valence_band_eV": 0.77, "below_conduction_band_eV": 4.29}], "capture_of_a_carrier": {"charge_before": 0, "captures": "electron", "zero_phonon_line_eV": 4.29, "relaxation_energy_eV": 1.15, "mean_phonon_energy_meV": 70, "huang_rhys_factor": 16.5, "classical_barrier_to_nonradiative_capture_eV": 2.14, "emission_peak_if_radiative_eV": 3.14, "emission_width_at_300_K_eV": 0.71}}, "structure": {"cell": {"a": 9.765, "b": 6.091, "c": 7.182, "beta": 132.7}, "sites": [["Al", "2a", 0, 0, 0], ["Al", "2a", 0.0951, 0, 0.6771], ["Al", "2a", 0.5158, 0, 0.004], ["Al", "4b", 0.2637, 0.2519, 0.5113], ["Al", "4b", 0.3422, 0.2446, 0.1726], ["B", "2a", 0.5887, 0, 0.6741], ["N", "2a", 0.3235, 0, 0.0039], ["N", "2a", 0.4203, 0, 0.6709], ["N", "2a", 0.7938, 0, 0.9766], ["N", "2a", 0.9055, 0, 0.6749], ["N", "4b", 0.0727, 0.2707, 0.5221], ["N", "4b", 0.1504, 0.2458, 0.1743]], "relaxed_in": "r²SCAN", "starting_structure": "an ordered model of a disordered alloy, made by putting other elements into a structure from the Materials Project or the Crystallography Open Database and relaxing it with the learned potential PET-OMat"}, "ground_state": {"method": "r²SCAN", "program": "our DFT code", "energy_above_hull_meV_per_atom": 136, "magnetic_order": "none"}, "notes_on_the_results": {"notes": ["With r²SCAN, VASP also relaxed the states that are stable or nearly so in a larger supercell, of 240 atoms whose images lie 14.4 Å apart, and corrected them likewise. That changed their energies by −0.03 eV at 0 and −0.04 eV at −1. HSE06 wasn't run in that cell, and its energies at those charges are given the same changes.", "As the Fermi level rises through the gap, the defect's charge goes from 0 to −1. (0/−1) lies 0.77 eV above the valence-band top and 4.29 eV below the conduction-band bottom. No positive state was found to be stable in the gap (but no starting structure put a second hole into the first one's distortion).", "Counting from the valence-band top, the study from r²SCAN's energies, in HSE06's gap of 5.09 eV on r²SCAN's structure, has (0/−1) at 1.06 eV. That study's energy at a charge of 0 isn't plain r²SCAN's, whose self-interaction tends to spread a carrier. The trapped hole's energy is taken from its orbital, as calculated in the same structure without that carrier.", "At a charge of −1, it has 4 N at 1.78 to 1.90 Å, where B had 4 N at 1.63 to 1.71 Å. At a charge of 0, with one unpaired electron and 73% of the atoms' spin on one N, it has 3 N at 1.69 to 1.73 Å, where B had 4 N at 1.63 to 1.71 Å (of which 1 N is now 2.71 Å away), and lies 0.4 Å off the site.", "At a charge of +1 it can rearrange, but the best such structure that was found misses being stable by 0.54 eV where it comes nearest: it has 4 N at 1.63 to 1.94 Å, where B had 4 N at 1.63 to 1.71 Å, and lies 0.4 Å off the site, and one Al atom has moved 0.9 Å away from the defect's site.", "The defect's own relaxation in HSE06 gained 0.03 eV at +1, 0.01 eV at 0 and 0.00 eV at −1. With self-interaction taken out, the study in r²SCAN traps a hole 1.06 eV from the valence-band top, at a charge of 0. Methods can differ by half an eV or more on such a carrier, even on one structure.", "At a charge of 0 the defect can capture an electron from the conduction-band bottom, which frees 4.29 eV. The atoms then move, by 2.3 amu^½ Å in mass-weighted distance, and give 1.15 eV to phonons, so the emission peaks at 3.14 eV. Of that relaxation, 0.22 eV is the correction for the cell's size, mostly for the ions' polarisation beyond it. The motion and its forces are only those within the cell. By the forces that set off that motion, the phonons' mean energy is 70 meV, and so the Huang–Rhys factor is 16. That makes the band 0.67 eV wide at half its height in the cold, and 0.71 eV at 300 K. The two states' parabolas cross 2.1 eV up, which is the classical barrier to capture without light. Any error in HSE06's gap passes into these energies. Stiff modes rule the phonons' mean energy, so the Huang–Rhys factor is a lower bound. In our one test, HSE06 put the emission of C in GaN 0.6 eV too low.", "HSE06 often makes so wide a gap too narrow, by a few tenths of an eV or, in the widest, by over 2 eV, so levels may lie further from one edge or both than is given, and one just inside the true gap may be missed."]}, "run_times": {"this_property": ["Our DFT code, r²SCAN single point (16 atoms, 4×4×4 k-mesh): 10 s on 4 vCPUs (AMD EPYC).", "Our DFT code, HSE06 single point (16 atoms, 32 k-points): 18 s on 16 vCPUs (AMD EPYC).", "Our DFT code, r²SCAN single point with band energies (16 atoms, 108 k-points, bands at 4 k-points): 11 s on 4 vCPUs (AMD EPYC).", "Our DFT code, r²SCAN DFPT Γ-point phonons, permittivity and Born charges with their ground state (16 atoms, 4×4×4 k-mesh, further k-points of its own for the field's response): 24 s on 16 vCPUs (AMD EPYC).", "pydefect, finite-size charge corrections, 25 runs: 1 to 4 s each on 4 vCPUs, summing to 59 s.", "Its runs, timed or not, include those on the perfect crystal, and the semilocal search for the defect's structures."]}}